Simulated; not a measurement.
{"formula": "Cs3Li2YBr9", "space_group": "P-3m1", "property": "band gap", "method": {"name": "HSE06, without phonons or spin–orbit coupling", "program": "dft", "known_error": "In our tests HSE06 and r²SCAN disagreed on which magnets are half-metals, as on Co₂MnSi and Co₂FeSi, and we have no test of one spin's gap against measurement."}, "notes": ["HSE06 exaggerates a metal's splitting of the spins, and can make a half-metal of one that really has no such gap, or no moments.", "The calculation keeps the crystal's symmetry, so it could miss a gap that needs orbitals or charges to order, or atoms to pair.", "The remaining notes are on the crystal's structure and ground state.", "Without a U, r²SCAN+rVV10 can turn an insulating oxide or halide with moments into a metal.", "r²SCAN+rVV10 can give a metal moments that are too large, or that the real one lacks, and can choose the wrong order."], "caution": "The crystal's structure or ground state is in some doubt; see the notes after the results.", "structure": {"cell": {"a": 7.636, "c": 9.537}, "sites": [["Cs", "1a", 0, 0, 0], ["Cs", "2d", "1/3", "2/3", 0.3286], ["Li", "2d", "1/3", "2/3", 0.8476], ["Y", "1b", 0, 0, 0.5], ["Br", "3e", 0.5, 0, 0], ["Br", "6i", 0.1699, 0.8301, 0.6687]], "relaxed_in": "r²SCAN+rVV10", "starting_structure": "a calculated one from the Alexandria database"}, "values": {"band_gap_eV": 0.0, "gap_of_one_spin_eV": 5.45, "sizes_of_the_largest_moments_within_atomic_spheres_μB": {"Br": 0.23}}, "ground_state": {"method": "r²SCAN+rVV10", "program": "dft", "energy_above_hull_meV_per_atom": 52, "band_gap_eV": 0.0, "magnetic_order": "ferromagnetic", "kind_of_order_is_decided_in_this_method": false}, "notes_on_the_results": {"notes": ["It is a half-metal in HSE06: the majority spin has a gap of 5.45 eV, with the Fermi level about 0.2 eV above the gap's lower edge.", "In r²SCAN+rVV10 it isn't a half-metal.", "The remaining notes are on the crystal's structure and ground state.", "The magnetic order is undecided, since the lowest states are too close to rank with confidence.", "The ground state's Fermi level lies about 0.2 eV below a gap of about 4.5 eV, with 1 hole between them for every 15 atoms."]}, "run_times": {"this_property": ["HSE06 single point with band energies (15 atoms, 36 k-points, bands at 6 k-points, spin-polarised): 1.9 min on 16 vCPUs (Intel Xeon)."]}}